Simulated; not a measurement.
{"subject": "Diffusion of one Mo adatom on Pt(111) under 1.5% of biaxial compression", "series": ["Adatoms on Pt(111) under 1.5% of biaxial compression, in which the adatom changes", "Mo adatoms on Pt(111), under strain, in which the biaxial strain changes"], "substrate": "The cell has Pt₆₄ and one adatom, in 10.94 × 10.94 Å at 60°, and is 22.3 Å high. It was cut from the fcc crystal (a = 3.926 Å in r²SCAN+rVV10), with close-packed rows along x, and its lowest 32 atoms are held. The clean slab was relaxed in each semilocal method, also from one random shake, which found nothing lower by over 0.02 eV. No other reconstruction was tried, whatever the real face does.", "method": {"r²SCAN+rVV10": "Plane-wave PAW in the DFT code, with a cutoff of 570 eV (the middle of a smooth one), 3 × 3 k-points centred on Γ, Gaussian smearing of 0.15 eV extrapolated to zero, and a dipole correction. Spin is collinear, with a free moment. Each site and saddle is converged to 0.03 eV/Å on DFT's own forces, and each saddle's DFT curvature along its path is negative or nearly zero, unless a doubt says otherwise. Forces had an SCF tolerance of 1e-6 eV an atom, which is looser than the default. Each energy had the default, and the program's search for lower electronic states.", "PBEsol": "Converged in the same way at its own lattice constant (-0.2%), with a cutoff of 420 eV. Its points began at r²SCAN+rVV10's, and it had no search of its own for other sites or paths.", "RPBE": "Converged in the same way at its own lattice constant (+1.7%), with a cutoff of 420 eV. Its points began at r²SCAN+rVV10's, and it had no search of its own for other sites or paths.", "search": "The learned potential PET-MAD-S v1.6.0 and then PET-OMat-S v1.0.0, corrected to this case's 35 r²SCAN+rVV10 points, proposed the structures. From 6 unlike places it found 2 sites and traced 2 paths between sites, and 6 exchanges with one surface atom, of which DFT followed the lowest if it came within about 0.6 eV of the hops. Every energy here is DFT's, but which sites a saddle joins, and the stability of each point in other directions, rest on that corrected potential. An exchange that DFT didn't follow can still end far below the adatom's lowest site.", "left_out": "The energies have no zero-point or thermal part, and no spin–orbit coupling. The cell is neutral, and the surface has no defects but those named."}, "known_errors": ["No measurement on a strained, capped, alloyed or partly covered metal was compared. Against 87 measured barriers on flat faces, mostly of metals, r²SCAN+rVV10's median error is 26% (0.08 eV), more often too high than too low, which misses our mark of 20%. Between cases that share an adatom or a substrate and differ by over 0.1 eV, it has the right order in 169 of 186 pairs, with a mean error of 47% of the mean difference. The measurements have errors too, and those of different laboratories sometimes differ severalfold. On the 67 that all three have, the median errors are 25% in r²SCAN+rVV10, 26% in PBEsol and 19% in RPBE.", "Against 26 measured adsorption energies of metal atoms, nearly all on metals, r²SCAN+rVV10's median error is 26% (0.53 eV; always guessing the measured median gives 15%), and it binds too strongly in 21. That misses our mark of 10%.", "A harder search from other starts, begun on another potential, was made for 24 random cases of this sort. It changed none of 31 barriers by over 0.03 eV, and 2 more had a value in only one of the searches. Rearranged structures are only met by chance, and it met one over 0.1 eV below the usual search's lowest in 1 of those cases. In one its lowest site was 1.6 eV (20%) higher.", "In 15 random cases on flat metals, two more layers with a finer k-mesh and more vacuum changed barriers by a mean of 0.01 eV (2% of their mean size) and at most 0.03 eV, and adsorption energies by a mean of 0.04 eV (1% or less of their mean size) and at most 0.14 eV. In 1 case the larger cell gave no barrier. In one more the two cells' lowest sites were unlike structures, 2.8 eV apart.", "In 11 random cases on flat metals, a wider cell changed barriers by a mean of 0.01 eV (3% of their mean size) and at most 0.07 eV, and adsorption energies by a mean of 0.04 eV (1% of their mean size) and at most 0.11 eV. In one more the two cells' lowest sites were unlike structures, 1.1 eV apart."], "meanings": "An adsorption energy is from the clean slab and the free atom, and is negative where the atom binds. A barrier for hopping is the highest saddle on the lowest route that was found from the adatom's lowest site to a copy of it, less that site's energy. A structure counts as rearranged, and not as a site, if an atom of the slab has left its place, or if the adatom lies over 2 Å below where it would touch the slab from above (by covalent radii).", "doubts": ["Some of these results are doubtful; see the notes after them."], "energies_eV": {"barrier for hopping, in the easiest direction": {"r²SCAN+rVV10": 0.202, "PBEsol": 0.288, "RPBE": 0.274}, "adsorption energy": {"r²SCAN+rVV10": -4.171, "PBEsol": -5.131, "RPBE": -4.002}}, "agreement_between_methods": ["The barrier for hopping spans 0.086 eV among these 3 methods, or 34% of their mean size.", "The adsorption energy spans 1.129 eV among these 3 methods, or 25% of their mean size.", "They agree on the sign of each energy that more than one of them gives."], "rates_per_second": {"about": "At 25, 100, 250 and 400 °C, for crossing one copy of that saddle from the site that its barrier counts from, by transition-state theory with no tunnelling or recrossing. Every method takes r²SCAN+rVV10's prefactors, which treat the adatom alone, on a held slab, as a quantum harmonic oscillator. The prefactors haven't been checked against measurements, and an error of 0.1 eV in a barrier changes a rate 49-fold at 25 °C and 5.6-fold at 400 °C.", "hopping, in the easiest direction": {"prefactor": "9.7e12, 9.5e12, 9.3e12, 9.2e12 (from vibrations of 5.3, 5.3 and 7.4 THz at the site, and 4.6 and 5.0 THz across the saddle)", "r²SCAN+rVV10": "3.7e9, 1.8e10, 1.1e11, 2.8e11", "PBEsol": "1.3e8, 1.2e9, 1.6e10, 6.4e10", "RPBE": "2.3e8, 1.9e9, 2.1e10, 8.2e10", "fastest_over_slowest": "28, 15, 6.7, 4.4"}}, "routes_in_r²SCAN+rVV10": {"barrier for hopping, in the easiest direction": "Routes of this height span the whole plane. On the corrected potential one of them has 2 moves, of 1.6 and 1.6 Å, and advances by (1.4, -2.4) Å."}, "sites_and_saddles_in_r²SCAN+rVV10": {"lowest site": {"place": "an fcc hollow (above no atom of the second layer)", "nearest_neighbours_A": "3 Pt at 2.33", "height_over_the_clean_slab's_outermost_atom_A": 1.66, "most_displaced_atom_of_the_slab": "Pt, by 0.25 Å", "adatom's_Bader_charge_e": 1.03, "adatom's_Hirshfeld_moment_muB": 0.0, "change_in_the_work_function_eV": -1.12, "atoms_around_the_adatom_A": "Mo 0.00 0.00 0.00; Pt -1.53 -0.89 -1.51; Pt 1.54 -0.89 -1.51; Pt 0.00 1.77 -1.51; Pt 0.00 -3.17 -1.65; Pt -2.74 1.58 -1.65; Pt 2.74 1.58 -1.65"}, "saddle of the hop": {"energy_over_the_lowest_site_eV": 0.202, "place": "0.2 Å from a bridge", "nearest_neighbours_A": "2 Pt at 2.40, 1 Pt at 2.64, 1 Pt at 2.87", "height_over_the_clean_slab's_outermost_atom_A": 1.8, "most_displaced_atom_of_the_slab": "Pt, by 0.29 Å", "adatom's_Bader_charge_e": 0.98, "adatom's_Hirshfeld_moment_muB": 2.04, "cell's_moment_muB": 1.17, "change_in_the_work_function_eV": -1.06, "adatom's_rough_share_of_the_motion_along_the_path": 0.76, "atoms_around_the_adatom_A": "Mo 0.00 0.00 0.00; Pt 0.91 -1.27 -1.82; Pt -0.65 1.42 -1.82; Pt -1.86 -1.07 -1.55; Pt 2.09 1.21 -1.56; Pt -3.34 1.27 -1.80; Pt -0.57 -3.53 -1.80; Pt 0.82 3.67 -1.80; Pt 3.58 -1.13 -1.80; Pt 0.84 0.48 -4.07"}, "other site 1": {"energy_over_the_lowest_site_eV": 0.065, "place": "an hcp hollow (above an atom of the second layer)", "nearest_neighbours_A": "3 Pt at 2.48", "height_over_the_clean_slab's_outermost_atom_A": 1.92, "most_displaced_atom_of_the_slab": "Pt, by 0.11 Å", "adatom's_Bader_charge_e": 0.94, "adatom's_Hirshfeld_moment_muB": 2.59, "cell's_moment_muB": 2.11, "change_in_the_work_function_eV": -1.16, "atoms_around_the_adatom_A": "Mo 0.00 0.00 0.00; Pt 1.43 0.83 -1.85; Pt -1.43 0.83 -1.85; Pt 0.00 -1.66 -1.85; Pt 0.00 3.17 -1.90; Pt 2.75 -1.59 -1.90; Pt -2.75 -1.59 -1.90"}}, "clean_surface": {"work_function_eV": {"r²SCAN+rVV10": 5.85, "PBEsol": 5.82, "RPBE": 5.57}, "top_layer's_d_band_centre_from_the_Fermi_level_eV": {"r²SCAN+rVV10": {"Pt": -2.41}}}, "free_atom": {"moment_muB": {"r²SCAN+rVV10": 6.0, "PBEsol": 6.0, "RPBE": 6.0}}, "notes_on_the_results": {"doubts": ["For the clean slab, the program warned in r²SCAN+rVV10 that it couldn't rule out a lower magnetic state.", "For the lowest site, saddle of the hop and other site 1, the program warned in r²SCAN+rVV10 that it couldn't confirm the electronic state as the lowest."]}, "run_times": ["r²SCAN+rVV10 relaxation of a bulk metal in the DFT code (1 atoms): 10 s on 8 vCPUs (AMD EPYC).", "r²SCAN+rVV10 relaxation of a clean slab (64 atoms): 1,061 s on 16 vCPUs (AMD EPYC).", "search for sites and paths on the learned potential PET-MAD-S v1.6.0 (65 atoms): 2,540 s on 8 vCPUs (AMD EPYC).", "r²SCAN+rVV10 single points that steer the search in the DFT code, 8 runs (65 atoms): 16 to 25 s each on one H100.", "search for sites and paths on the learned potential PET-OMat-S v1.0.0, corrected to the DFT points so far, 3 runs (65 atoms): 81 to 283 s each on 8 vCPUs (AMD EPYC, Intel Xeon).", "r²SCAN+rVV10 points that settle a minimum, and its search for lower states, in the DFT code, 2 runs (65 atoms): 95 to 103 s each on one H100.", "r²SCAN+rVV10 points that settle a saddle, and its search for lower states, in the DFT code, 2 runs (65 atoms): 79 to 202 s each on one H100.", "r²SCAN+rVV10 single point of a clean slab, with the search for lower states, in the DFT code (64 atoms): 2,385 s on 16 vCPUs (Intel Xeon 6975P-C).", "r²SCAN+rVV10 states of a free atom in the DFT code (1 atoms): 34 s on 8 vCPUs (AMD EPYC).", "r²SCAN+rVV10 single points for the adatom's vibrations in the DFT code, 2 runs (65 atoms): 27 to 45 s each on one H100.", "PBEsol relaxation of a bulk metal in the DFT code (1 atoms): 7 s on 8 vCPUs (AMD EPYC).", "PBEsol relaxation of a clean slab, 2 runs (64 atoms): 53 to 374 s each on 16 vCPUs (AMD EPYC).", "PBEsol single point of a clean slab, with the search for lower states, in the DFT code (64 atoms): 192 s on 16 vCPUs (AMD EPYC).", "PBEsol states of a free atom in the DFT code (1 atoms): 10 s on 8 vCPUs (AMD EPYC).", "PBEsol points that settle a minimum, and its search for lower states, in the DFT code, 2 runs (65 atoms): 38 to 43 s each on one H100.", "PBEsol points that settle a saddle, and its search for lower states, in the DFT code (65 atoms): 55 s on one H100.", "RPBE relaxation of a bulk metal in the DFT code (1 atoms): 8 s on 8 vCPUs (AMD EPYC).", "RPBE relaxation of a clean slab, 2 runs (64 atoms): 25 to 368 s each on 16 vCPUs (AMD EPYC, Intel Xeon).", "RPBE single point of a clean slab, with the search for lower states, in the DFT code (64 atoms): 284 s on 16 vCPUs (Intel Xeon).", "RPBE states of a free atom in the DFT code (1 atoms): 9 s on 8 vCPUs (AMD EPYC).", "RPBE points that settle a minimum, and its search for lower states, in the DFT code, 2 runs (65 atoms): 37 to 43 s each on one H100.", "RPBE points that settle a saddle, and its search for lower states, in the DFT code (65 atoms): 85 s on one H100."]}